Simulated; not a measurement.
{"formula": "C25H25BrO5", "space_group": "P1", "property": "electric field gradients and quadrupole couplings", "method": {"name": "r²SCAN+rVV10", "program": "dft", "known_error": "In our tests on 74 crystals, 83 quadrupole couplings of various elements lay typically 10% from the measured ones, and within 25% four times in five, though small ones can be far off."}, "notes": ["The gradients are for atoms at rest. Vzz is the tensor's principal value of largest size. A coupling is the size of eQVzz/h, for the isotope's tabulated quadrupole moment Q (Stone, IAEA, INDC(NDS)-0833, 2021). A site's number counts its element's sites in the structure's order.", "Our tests had no ²H. Where water or a CH₃, NH₃ or NH₄ group turns, a measured coupling is an average, and can be far smaller.", "The remaining notes are on the crystal's structure and ground state.", "In a crystal of molecules, the gap in r²SCAN+rVV10 was typically 35 to 45% narrower than by G₀W₀ in our tests."], "caution": "Some of these results are doubtful; see the notes after them.", "structure": {"cell": {"a": 6.301, "b": 9.679, "c": 9.964, "alpha": 69.32, "beta": 75.98, "gamma": 79.95}, "sites": [["C", "1a", 0, 0, 0], ["C", "1a", -0.0109, 0.7378, 0.8104], ["C", "1a", 0.0141, 0.5066, 0.7696], ["C", "1a", 0.0394, 0.8022, 0.2413], ["C", "1a", 0.0724, 0.9441, 0.8666], ["C", "1a", 0.1809, 0.6887, 0.8669], ["C", "1a", 0.2074, 0.0567, 0.7383], ["C", "1a", 0.2022, 0.4559, 0.8311], ["C", "1a", 0.2427, 0.8048, 0.907], ["C", "1a", 0.2551, 0.2697, 0.4269], ["C", "1a", 0.2889, 0.5473, 0.8799], ["C", "1a", 0.3224, 0.0297, 0.3742], ["C", "1a", 0.3545, 0.1093, 0.4733], ["C", "1a", 0.5942, 0.0913, 0.4855], ["C", "1a", 0.6275, 0.7136, 0.28], ["C", "1a", 0.6994, 0.8349, 0.1612], ["C", "1a", 0.7049, 0.1891, 0.8869], ["C", "1a", 0.7365, 0.4446, 0.1354], ["C", "1a", 0.7636, 0.638, 0.3785], ["C", "1a", 0.8455, 0.1404, 0.9784], ["C", "1a", 0.8611, 0.2277, 0.0722], ["C", "1a", 0.8975, 0.889, 0.8176], ["C", "1a", 0.9088, 0.8779, 0.1375], ["C", "1a", 0.9048, 0.6466, 0.7595], ["C", "1a", 0.9689, 0.6822, 0.3625], ["H", "1a", 0.0716, 0.6246, 0.4425], ["H", "1a", 0.0798, 0.2739, 0.4298], ["H", "1a", 0.1509, 0.0257, 0.0179], ["H", "1a", 0.1489, 0.0371, 0.3713], ["H", "1a", 0.1992, 0.8385, 0.226], ["H", "1a", 0.2786, 0.3285, 0.4966], ["H", "1a", 0.277, 0.3447, 0.8389], ["H", "1a", 0.3329, 0.3256, 0.3141], ["H", "1a", 0.3865, 0.9132, 0.4127], ["H", "1a", 0.4094, 0.081, 0.2627], ["H", "1a", 0.4359, 0.5113, 0.9264], ["H", "1a", 0.4672, 0.678, 0.2955], ["H", "1a", 0.6199, 0.1494, 0.5551], ["H", "1a", 0.5885, 0.8951, 0.0874], ["H", "1a", 0.6156, 0.539, 0.1048], ["H", "1a", 0.601, 0.2915, 0.8815], ["H", "1a", 0.65, 0.9735, 0.529], ["H", "1a", 0.6951, 0.1354, 0.3769], ["H", "1a", 0.6876, 0.1308, 0.8161], ["H", "1a", 0.7085, 0.3913, 0.2537], ["H", "1a", 0.7423, 0.8799, 0.896], ["H", "1a", 0.7566, 0.6825, 0.7141], ["H", "1a", 0.9023, 0.4792, 0.0966], ["H", "1a", 0.8622, 0.9629, 0.7124], ["H", "1a", 0.9518, 0.4333, 0.7307], ["O", "1a", 0.2237, 0.0261, 0.6162], ["O", "1a", 0.2947, 0.1522, 0.7509], ["O", "1a", 0.3985, 0.8002, 0.9609], ["O", "1a", 0.7084, 0.3444, 0.0645], ["O", "1a", 0.9995, 0.198, 0.1468], ["Br", "1a", 0.6587, 0.4722, 0.5393]], "relaxed_in": "r²SCAN+rVV10", "starting_structure": "a measured one from the Crystallography Open Database"}, "values": {"sites": {"C1": {"Vzz_1e21_V_per_m2": -1.44, "asymmetry": 0.39}, "C2": {"Vzz_1e21_V_per_m2": 3.65, "asymmetry": 0.27}, "C3": {"Vzz_1e21_V_per_m2": 3.69, "asymmetry": 0.01}, "C4": {"Vzz_1e21_V_per_m2": 2.89, "asymmetry": 0.06}, "C5": {"Vzz_1e21_V_per_m2": 0.58, "asymmetry": 0.48}, "C6": {"Vzz_1e21_V_per_m2": 2.25, "asymmetry": 0.44}, "C7": {"Vzz_1e21_V_per_m2": 3.28, "asymmetry": 0.95}, "C8": {"Vzz_1e21_V_per_m2": 3.11, "asymmetry": 0.09}, "C9": {"Vzz_1e21_V_per_m2": 4.57, "asymmetry": 0.18}, "C10": {"Vzz_1e21_V_per_m2": 0.84, "asymmetry": 0.38}, "C11": {"Vzz_1e21_V_per_m2": 3.36, "asymmetry": 0.12}, "C12": {"Vzz_1e21_V_per_m2": 0.78, "asymmetry": 0.43}, "C13": {"Vzz_1e21_V_per_m2": 5.23, "asymmetry": 0.06}, "C14": {"Vzz_1e21_V_per_m2": 0.77, "asymmetry": 0.38}, "C15": {"Vzz_1e21_V_per_m2": 2.39, "asymmetry": 0.24}, "C16": {"Vzz_1e21_V_per_m2": 3.01, "asymmetry": 0.07}, "C17": {"Vzz_1e21_V_per_m2": 3.65, "asymmetry": 0.15}, "C18": {"Vzz_1e21_V_per_m2": 5.0, "asymmetry": 0.06}, "C19": {"Vzz_1e21_V_per_m2": -3.52, "asymmetry": 0.69}, "C20": {"Vzz_1e21_V_per_m2": 2.25, "asymmetry": 0.95}, "C21": {"Vzz_1e21_V_per_m2": -3.38, "asymmetry": 0.89}, "C22": {"Vzz_1e21_V_per_m2": 1.21, "asymmetry": 0.82}, "C23": {"Vzz_1e21_V_per_m2": 2.48, "asymmetry": 0.51}, "C24": {"Vzz_1e21_V_per_m2": 2.63, "asymmetry": 0.14}, "C25": {"Vzz_1e21_V_per_m2": 2.45, "asymmetry": 0.24}, "H1": {"Vzz_1e21_V_per_m2": 2.87, "asymmetry": 0.07, "isotope": "2H", "quadrupole_coupling_size_MHz": 0.198, "highest_NQR_line_MHz": 0.153}, "H2": {"Vzz_1e21_V_per_m2": 2.79, "asymmetry": 0.04, "isotope": "2H", "quadrupole_coupling_size_MHz": 0.193, "highest_NQR_line_MHz": 0.146}, "H3": {"Vzz_1e21_V_per_m2": 2.63, "asymmetry": 0.01, "isotope": "2H", "quadrupole_coupling_size_MHz": 0.182, "highest_NQR_line_MHz": 0.137}, "H4": {"Vzz_1e21_V_per_m2": 2.8, "asymmetry": 0.05, "isotope": "2H", "quadrupole_coupling_size_MHz": 0.193, "highest_NQR_line_MHz": 0.147}, "H5": {"Vzz_1e21_V_per_m2": 2.89, "asymmetry": 0.08, "isotope": "2H", "quadrupole_coupling_size_MHz": 0.2, "highest_NQR_line_MHz": 0.154}, "H6": {"Vzz_1e21_V_per_m2": 2.8, "asymmetry": 0.03, "isotope": "2H", "quadrupole_coupling_size_MHz": 0.194, "highest_NQR_line_MHz": 0.147}, "H7": {"Vzz_1e21_V_per_m2": 2.82, "asymmetry": 0.06, "isotope": "2H", "quadrupole_coupling_size_MHz": 0.195, "highest_NQR_line_MHz": 0.149}, "H8": {"Vzz_1e21_V_per_m2": 2.81, "asymmetry": 0.03, "isotope": "2H", "quadrupole_coupling_size_MHz": 0.194, "highest_NQR_line_MHz": 0.147}, "H9": {"Vzz_1e21_V_per_m2": 2.8, "asymmetry": 0.04, "isotope": "2H", "quadrupole_coupling_size_MHz": 0.194, "highest_NQR_line_MHz": 0.147}, "H10": {"Vzz_1e21_V_per_m2": 2.8, "asymmetry": 0.04, "isotope": "2H", "quadrupole_coupling_size_MHz": 0.194, "highest_NQR_line_MHz": 0.147}, "H11": {"Vzz_1e21_V_per_m2": 2.83, "asymmetry": 0.05, "isotope": "2H", "quadrupole_coupling_size_MHz": 0.196, "highest_NQR_line_MHz": 0.149}, "H12": {"Vzz_1e21_V_per_m2": 2.91, "asymmetry": 0.07, "isotope": "2H", "quadrupole_coupling_size_MHz": 0.201, "highest_NQR_line_MHz": 0.154}, "H13": {"Vzz_1e21_V_per_m2": 2.83, "asymmetry": 0.03, "isotope": "2H", "quadrupole_coupling_size_MHz": 0.195, "highest_NQR_line_MHz": 0.148}, "H14": {"Vzz_1e21_V_per_m2": 2.81, "asymmetry": 0.07, "isotope": "2H", "quadrupole_coupling_size_MHz": 0.194, "highest_NQR_line_MHz": 0.149}, "H15": {"Vzz_1e21_V_per_m2": 2.73, "asymmetry": 0.1, "isotope": "2H", "quadrupole_coupling_size_MHz": 0.189, "highest_NQR_line_MHz": 0.146}, "H16": {"Vzz_1e21_V_per_m2": 2.95, "asymmetry": 0.03, "isotope": "2H", "quadrupole_coupling_size_MHz": 0.204, "highest_NQR_line_MHz": 0.154}, "H17": {"Vzz_1e21_V_per_m2": 2.79, "asymmetry": 0.03, "isotope": "2H", "quadrupole_coupling_size_MHz": 0.193, "highest_NQR_line_MHz": 0.146}, "H18": {"Vzz_1e21_V_per_m2": 2.78, "asymmetry": 0.03, "isotope": "2H", "quadrupole_coupling_size_MHz": 0.192, "highest_NQR_line_MHz": 0.145}, "H19": {"Vzz_1e21_V_per_m2": 2.93, "asymmetry": 0.04, "isotope": "2H", "quadrupole_coupling_size_MHz": 0.202, "highest_NQR_line_MHz": 0.153}, "H20": {"Vzz_1e21_V_per_m2": 2.74, "asymmetry": 0.1, "isotope": "2H", "quadrupole_coupling_size_MHz": 0.189, "highest_NQR_line_MHz": 0.147}, "H21": {"Vzz_1e21_V_per_m2": 2.73, "asymmetry": 0.03, "isotope": "2H", "quadrupole_coupling_size_MHz": 0.189, "highest_NQR_line_MHz": 0.143}, "H22": {"Vzz_1e21_V_per_m2": 2.87, "asymmetry": 0.06, "isotope": "2H", "quadrupole_coupling_size_MHz": 0.198, "highest_NQR_line_MHz": 0.152}, "H23": {"Vzz_1e21_V_per_m2": 2.73, "asymmetry": 0.1, "isotope": "2H", "quadrupole_coupling_size_MHz": 0.189, "highest_NQR_line_MHz": 0.146}, "H24": {"Vzz_1e21_V_per_m2": 2.78, "asymmetry": 0.05, "isotope": "2H", "quadrupole_coupling_size_MHz": 0.192, "highest_NQR_line_MHz": 0.146}, "H25": {"Vzz_1e21_V_per_m2": 2.85, "asymmetry": 0.04, "isotope": "2H", "quadrupole_coupling_size_MHz": 0.197, "highest_NQR_line_MHz": 0.15}, "O1": {"Vzz_1e21_V_per_m2": 15.5, "asymmetry": 0.19, "isotope": "17O", "quadrupole_coupling_size_MHz": 9.56, "highest_NQR_line_MHz": 2.85}, "O2": {"Vzz_1e21_V_per_m2": -14.6, "asymmetry": 0.03, "isotope": "17O", "quadrupole_coupling_size_MHz": 9.03, "highest_NQR_line_MHz": 2.71}, "O3": {"Vzz_1e21_V_per_m2": -15.9, "asymmetry": 0.2, "isotope": "17O", "quadrupole_coupling_size_MHz": 9.83, "highest_NQR_line_MHz": 2.92}, "O4": {"Vzz_1e21_V_per_m2": 15.9, "asymmetry": 0.41, "isotope": "17O", "quadrupole_coupling_size_MHz": 9.84, "highest_NQR_line_MHz": 2.86}, "O5": {"Vzz_1e21_V_per_m2": -15.3, "asymmetry": 0.09, "isotope": "17O", "quadrupole_coupling_size_MHz": 9.46, "highest_NQR_line_MHz": 2.83}, "Br": {"Vzz_1e21_V_per_m2": 73.4, "asymmetry": 0.08, "Vzz_axis": "towards a neighbouring C", "isotope": "79Br", "quadrupole_coupling_size_MHz": 548, "highest_NQR_line_MHz": 274}}}, "ground_state": {"method": "r²SCAN+rVV10", "program": "dft", "energy_above_hull_meV_per_atom": 193, "magnetic_order": "none"}, "notes_on_the_results": {"notes": ["By Löwdin's projections, Br's p orbital along the axis of Vzz holds 1.21 electrons, and the two across it 1.94 each on average. These counts move charge from anions to cations, so they compare only between sites with like neighbours, and to about 0.03 electron. In our tests such counts followed large changes of a gradient, but not always those of about 10%.", "Where the asymmetry is near 1, Vzz's sign and axis say little.", "The remaining notes are on the crystal's structure and ground state.", "Its volume ends 5% smaller than in the measured structure from which it began. The calculation leaves out thermal and zero-point expansion."]}, "run_times": {"this_property": ["r²SCAN+rVV10 single point with electric field gradients (56 atoms, 72 k-points): 47 s on 16 vCPUs (AMD EPYC).", "r²SCAN+rVV10 single point (56 atoms, 72 k-points): 58 s on 16 vCPUs (AMD EPYC).", "Together these used 28 vCPU-minutes."]}}